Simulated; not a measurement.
{"formula": "Fe4O5", "space_group": "Cmc2_1", "property": "the elastic constants, and the bulk, shear and Young's moduli", "method": {"name": "small strains, starting from the crystal as relaxed in vdW-DF-cx", "program": "VASP 6.6.1", "run_in": "vdW-DF-cx", "as_run": ["VASP strained the relaxed crystal, in vdW-DF-cx."], "in_general": "The cell is strained slightly along each independent direction, its atoms are relaxed, and the elastic constants are read from the stresses, in the ground state's own method and magnetic order. The moduli are Hill's means for a dense polycrystal at 0 K. They say how a perfect crystal gives at first, and nothing of when it yields or breaks. Our DFT code, VASP or ABINIT gives the forces and stresses, and our own scripts fit the constants to them. Outside our DFT code they also relax the atoms, and they correct VASP's stress for its cutoff.", "caveats": ["The ground state's runs didn't search the filling of the open d or f shell, so a state of lower energy, perhaps with a gap, may have been missed."]}, "notes": ["VASP strained the relaxed crystal, in vdW-DF-cx."], "values": {"bulk_modulus_in_GPa": null, "shear_modulus_in_GPa": null, "Young's_modulus_in_GPa": null}, "structure": {"cell": {"a": 2.787, "b": 9.857, "c": 12.517}, "sites": [["Fe", "4a", 0, 0.0029, 0], ["Fe", "4a", 0, 0.2351, 0.13], ["Fe", "4a", 0, 0.2505, 0.8714], ["Fe", "4a", 0, 0.4905, 0.2512], ["O", "4a", 0, 0.1265, 0.3015], ["O", "4a", 0, 0.1549, 0.7155], ["O", "4a", 0, 0.346, 0.0027], ["O", "4a", 0, 0.4, 0.4005], ["O", "4a", 0, 0.4194, 0.6135]], "relaxed_in": "vdW-DF-cx", "starting_structure": "a measured one from the Crystallography Open Database"}, "notes_on_the_results": {"notes": ["Stiffness: no result. A strained cell's calculation didn't finish."]}, "run_times": {"this_calculation": ["The learned potential PET-OMat, finite-difference Hessian to precondition DFT's relaxation, 2 runs (18 atoms): 11 s each on 4 vCPUs (Intel Xeon).", "VASP, vdW-DF-cx relaxation in a fixed cell for the elastic constants, unfinished (18 atoms, 2,205 k-points, spin-polarised): 5.0 h on 32 vCPUs (AMD EPYC).", "Together these used 160 vCPU-hours."]}}